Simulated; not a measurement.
{"formula": "Mg3Zr13", "space_group": "Amm2", "property": "electric field gradients and quadrupole couplings", "method": {"name": "r²SCAN", "program": "dft", "known_error": "In our tests on 74 crystals, 83 quadrupole couplings of various elements lay typically 10% from the measured ones, and within 25% four times in five, though small ones can be far off."}, "notes": ["The gradients are for atoms at rest. Vzz is the tensor's principal value of largest size. A coupling is the size of eQVzz/h, for the isotope's tabulated quadrupole moment Q (Stone, IAEA, INDC(NDS)-0833, 2021). A site's number counts its element's sites in the structure's order."], "caution": "Some of these results are doubtful; see the notes after them.", "structure": {"cell": {"a": 6.359, "b": 10.369, "c": 11.238}, "sites": [["Mg", "2a", 0, 0, 0], ["Mg", "4c", 0.2451, 0, 0.2319], ["Zr", "2a", 0, 0, 0.4854], ["Zr", "2b", 0.5, 0, 0.4886], ["Zr", "2b", 0.5, 0, 0.9835], ["Zr", "4c", 0.2561, 0, 0.7406], ["Zr", "4d", 0, 0.2387, 0.8382], ["Zr", "4e", 0.5, 0.2461, 0.3269], ["Zr", "8f", 0.2504, 0.2437, 0.5737]], "relaxed_in": "r²SCAN", "starting_structure": "a calculated one from the Alexandria database"}, "values": {"sites": {"Mg1": {"Vzz_1e21_V_per_m2": 1.04, "asymmetry": 0.23, "Vzz_axis": "along c", "isotope": "25Mg", "quadrupole_coupling_size_MHz": 5.02, "highest_NQR_line_MHz": 1.49}, "Mg2": {"Vzz_1e21_V_per_m2": 1.32, "asymmetry": 0.41, "Vzz_axis": "towards a neighbouring Mg", "isotope": "25Mg", "quadrupole_coupling_size_MHz": 6.34, "highest_NQR_line_MHz": 1.84}, "Zr1": {"Vzz_1e21_V_per_m2": -3.97, "asymmetry": 0.36, "isotope": "91Zr", "quadrupole_coupling_size_MHz": 16.9, "highest_NQR_line_MHz": 4.94}, "Zr2": {"Vzz_1e21_V_per_m2": -5.36, "asymmetry": 0.28, "isotope": "91Zr", "quadrupole_coupling_size_MHz": 22.8, "highest_NQR_line_MHz": 6.74}, "Zr3": {"Vzz_1e21_V_per_m2": 2.81, "asymmetry": 0.28, "isotope": "91Zr", "quadrupole_coupling_size_MHz": 11.9, "highest_NQR_line_MHz": 3.53}, "Zr4": {"Vzz_1e21_V_per_m2": -4.34, "asymmetry": 0.97, "isotope": "91Zr", "quadrupole_coupling_size_MHz": 18.5, "highest_NQR_line_MHz": 4.91}, "Zr5": {"Vzz_1e21_V_per_m2": 5.07, "asymmetry": 0.44, "isotope": "91Zr", "quadrupole_coupling_size_MHz": 21.6, "highest_NQR_line_MHz": 6.26}, "Zr6": {"Vzz_1e21_V_per_m2": 4.28, "asymmetry": 0.04, "isotope": "91Zr", "quadrupole_coupling_size_MHz": 18.2, "highest_NQR_line_MHz": 5.46}, "Zr7": {"Vzz_1e21_V_per_m2": -2.37, "asymmetry": 0.98, "isotope": "91Zr", "quadrupole_coupling_size_MHz": 10.1, "highest_NQR_line_MHz": 2.68}}}, "ground_state": {"method": "r²SCAN", "program": "dft", "energy_above_hull_meV_per_atom": 53, "magnetic_order": "none"}, "notes_on_the_results": {"notes": ["At Zr1, Zr2, Zr3, Zr4, Zr5, Zr6 and Zr7, a coarser mesh of k-points may change the gradient by up to a quarter, or by 0.04 × 10²¹ V/m² where it is small.", "Where the asymmetry is near 1, Vzz's sign and axis say little."]}, "run_times": {"this_property": ["r²SCAN single point with electric field gradients, 2 runs (16 atoms): 39 s (250 k-points) and 60 s (490 k-points) on 16 vCPUs (Intel Xeon)."]}}